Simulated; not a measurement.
{"material": "Si₀.₉₃₇₅Ge₀.₀₃₁₂₅Sn₀.₀₃₁₂₅/Si₀.₇₅Ge₀.₂₅ on Si₀.₇₅Ge₀.₂₅(110)", "family": "junctions of silicon, germanium and tin", "design": {"substrate": "Si0.75Ge0.25", "face": "110", "first": "Si0.9375Ge0.03125Sn0.03125", "second": "Si0.75Ge0.25"}, "junction": "Si₀.₉₃₇₅Ge₀.₀₃₁₂₅Sn₀.₀₃₁₂₅/Si₀.₇₅Ge₀.₂₅ on Si₀.₇₅Ge₀.₂₅(110)", "substrate": "Si0.75Ge0.25", "face": "110", "method": "VASP. Each layer is strained to the substrate's lattice and relaxed in r²SCAN+rVV10. Its band edges are HSE06's, plus the shift that spin–orbit coupling gives the valence edge in r²SCAN. A superlattice of the two, relaxed in r²SCAN, lines them up. An alloy's conduction edge is the centre of its lowest unfolded valley. Its valence edge comes from the centre of its cell's three top levels, split again by the standard three-band formula, with its parents' calculated splitting under this strain and the cell's own strength of spin–orbit coupling.", "check_against_measurements": {"summary": "Against 19 measured junctions on (001), the barrier for holes missed by 0.10 eV on average, which passed narrowly. Most were measured by only one laboratory each, 17 have pure silicon as one side, and only three differ in tin, by up to 10%. The four barriers for electrons all join silicon to alloys with at most 35% germanium, so those in germanium-rich or tin alloys are unchecked, as are junctions of germanium with its tin alloys, the (110) face and the gaps.", "properties": {"barrier for holes": {"bar": "met", "least_change_taken_as_resolved": "0.2 eV"}, "barrier for electrons": {"bar": "missed, with only four measured junctions against the six needed, though those were 0.05 eV off on average", "least_change_taken_as_resolved": "0.2 eV"}}}, "limits": "The atoms are at rest and the interfaces abrupt. Each layer is taken as coherent and uniform, whether or not it could be grown so. This method's gaps are mostly too small, by up to about 0.3 eV in cubic III–V compounds, 0.5 in cubic II–VI ones and 0.9 in ZnO, so it can close a narrow gap that is really open. Against the centre of the top levels in cells of 256 atoms, in r²SCAN without spin–orbit coupling, an alloy's valence edge was mostly within 0.04 eV, but up to 0.12 too low in alloys of very unlike anions, whose highest, partly localised level lay up to 0.18 above it. The small cell also mixes the valleys, so the conduction edge can lie 0.3 eV above the cell's lowest level, and is then uncertain by about 0.1.", "definition": "A barrier is the step in energy that a carrier meets in passing from the first layer into the second, as the mean of the superlattice's two interfaces. For electrons it is the second layer's conduction edge less the first's, and for holes the first layer's valence edge less the second's.", "barriers_eV": {"HSE06": {"electrons": 0.083, "holes": -0.06}, "HSE06 with spin–orbit coupling": {"electrons": 0.083, "holes": -0.073}}, "alignment_as_calculated": "of type II, with electrons in the first layer and holes in the second, whose edges lie 0.95 eV apart, though its smaller barrier is near enough to zero for the method's error to change the type", "first_layer": {"material": "Si0.9375Ge0.03125Sn0.03125", "cell": "one special quasirandom structure of 32 atoms", "unstrained_a_by_Vegards_law_A": 5.473, "mean_strain_in_plane_percent": 0.24, "strain_along_growth_axis_percent": -0.18, "mean_tensile_stress_in_plane_GPa": 0.6, "mean_bond_lengths_A": {"Si–Ge": 2.395, "Si–Si": 2.361, "Si–Sn": 2.521}, "band_gap_eV": {"HSE06": 1.05, "HSE06 with spin–orbit coupling": 1.025}, "HSE06_valleys_above_conduction_edge_eV": {"Δ": [0.01, 0.0, 0.0], "X": [0.15, 0.11, 0.09], "L": [0.93, 0.92, 0.97, 0.97], "Γ": [2.04]}, "splitting_of_top_two_valence_bands_from_its_parents_under_this_strain_eV": 0.022, "small_cells_own_highest_level_above_the_valence_edge_eV": 0.017, "structure_before_relaxing": {"cell_A": [[7.758, 0.0, 0.0], [0.0, 10.972, 0.0], [0.0, 0.0, 7.729]], "symbols": ["Si", "Si", "Si", "Si", "Si", "Si", "Si", "Si", "Si", "Si", "Si", "Si", "Si", "Ge", "Si", "Si", "Si", "Si", "Si", "Si", "Si", "Si", "Si", "Si", "Si", "Si", "Si", "Si", "Si", "Si", "Si", "Sn"], "positions_A": [[0.0, 0.0, 0.966], [0.0, 1.372, 2.898], [1.94, 2.743, 2.898], [1.94, 4.114, 0.966], [0.0, 0.0, 4.831], [0.0, 1.372, 6.763], [1.94, 2.743, 6.763], [1.94, 4.114, 4.831], [0.0, 5.486, 0.966], [0.0, 6.858, 2.898], [1.94, 8.229, 2.898], [1.94, 9.6, 0.966], [0.0, 5.486, 4.831], [0.0, 6.858, 6.763], [1.94, 8.229, 6.763], [1.94, 9.6, 4.831], [3.879, 0.0, 0.966], [3.879, 1.372, 2.898], [5.819, 2.743, 2.898], [5.819, 4.114, 0.966], [3.879, 0.0, 4.831], [3.879, 1.372, 6.763], [5.819, 2.743, 6.763], [5.819, 4.114, 4.831], [3.879, 5.486, 0.966], [3.879, 6.858, 2.898], [5.819, 8.229, 2.898], [5.819, 9.6, 0.966], [3.879, 5.486, 4.831], [3.879, 6.858, 6.763], [5.819, 8.229, 6.763], [5.819, 9.6, 4.831]]}, "structure_after_relaxing": {"cell_A": [[7.758, 0.0, 0.0], [0.0, 10.972, 0.0], [0.0, 0.0, 7.726]], "symbols": ["Si", "Si", "Si", "Si", "Si", "Si", "Si", "Si", "Si", "Si", "Si", "Si", "Si", "Ge", "Si", "Si", "Si", "Si", "Si", "Si", "Si", "Si", "Si", "Si", "Si", "Si", "Si", "Si", "Si", "Si", "Si", "Sn"], "positions_A": [[0.002, -0.005, 0.966], [0.019, 1.4, 2.878], [1.943, 2.764, 2.877], [1.942, 4.112, 0.969], [0.115, 0.098, 4.829], [0.019, 1.401, 6.78], [1.939, 2.769, 6.78], [1.943, 4.112, 4.825], [0.018, 5.437, 0.99], [0.02, 6.83, 2.879], [1.941, 8.23, 2.895], [1.943, 9.607, 0.969], [-0.0, 5.464, 4.806], [0.02, 6.831, 6.779], [1.964, 8.251, 6.763], [1.944, 9.614, 4.825], [3.877, 0.0, 0.97], [3.86, 1.401, 2.878], [5.816, 2.737, 2.898], [5.815, 4.108, 0.97], [3.765, 0.104, 4.826], [3.86, 1.402, 6.78], [5.819, 2.743, 6.76], [5.815, 4.111, 4.825], [3.859, 5.458, 0.967], [3.861, 6.831, 2.879], [5.819, 8.126, 2.783], [5.815, 9.599, 0.97], [3.879, 5.484, 4.828], [3.859, 6.832, 6.78], [5.794, 8.149, 6.873], [5.815, 9.609, 4.824]]}}, "second_layer": {"material": "Si0.75Ge0.25", "cell": "one special quasirandom structure of 32 atoms", "unstrained_a_by_Vegards_law_A": 5.486, "mean_strain_in_plane_percent": 0.0, "strain_along_growth_axis_percent": -0.17, "mean_tensile_stress_in_plane_GPa": 0.2, "mean_bond_lengths_A": {"Ge–Ge": 2.43, "Si–Ge": 2.39, "Si–Si": 2.358}, "band_gap_eV": {"HSE06": 1.074, "HSE06 with spin–orbit coupling": 1.035}, "HSE06_valleys_above_conduction_edge_eV": {"Δ": [0.01, 0.01, 0.0], "X": [0.1, 0.13, 0.08], "L": [0.75, 0.77, 0.78, 0.79], "Γ": [2.07]}, "splitting_of_top_two_valence_bands_from_its_parents_under_this_strain_eV": 0.0, "small_cells_own_highest_level_above_the_valence_edge_eV": 0.007, "structure_before_relaxing": {"cell_A": [[7.758, 0.0, 0.0], [0.0, 10.972, 0.0], [0.0, 0.0, 7.758]], "symbols": ["Si", "Si", "Si", "Ge", "Si", "Si", "Si", "Si", "Ge", "Si", "Si", "Si", "Ge", "Si", "Si", "Si", "Si", "Si", "Si", "Si", "Si", "Ge", "Ge", "Si", "Ge", "Si", "Ge", "Si", "Si", "Ge", "Si", "Si"], "positions_A": [[0.0, 0.0, 0.97], [0.0, 1.372, 2.909], [1.94, 2.743, 2.909], [1.94, 4.114, 0.97], [0.0, 0.0, 4.849], [0.0, 1.372, 6.789], [1.94, 2.743, 6.789], [1.94, 4.114, 4.849], [0.0, 5.486, 0.97], [0.0, 6.858, 2.909], [1.94, 8.229, 2.909], [1.94, 9.6, 0.97], [0.0, 5.486, 4.849], [0.0, 6.858, 6.789], [1.94, 8.229, 6.789], [1.94, 9.6, 4.849], [3.879, 0.0, 0.97], [3.879, 1.372, 2.909], [5.819, 2.743, 2.909], [5.819, 4.114, 0.97], [3.879, 0.0, 4.849], [3.879, 1.372, 6.789], [5.819, 2.743, 6.789], [5.819, 4.114, 4.849], [3.879, 5.486, 0.97], [3.879, 6.858, 2.909], [5.819, 8.229, 2.909], [5.819, 9.6, 0.97], [3.879, 5.486, 4.849], [3.879, 6.858, 6.789], [5.819, 8.229, 6.789], [5.819, 9.6, 4.849]]}, "structure_after_relaxing": {"cell_A": [[7.758, 0.0, 0.0], [0.0, 10.972, 0.0], [0.0, 0.0, 7.745]], "symbols": ["Si", "Si", "Si", "Ge", "Si", "Si", "Si", "Si", "Ge", "Si", "Si", "Si", "Ge", "Si", "Si", "Si", "Si", "Si", "Si", "Si", "Si", "Ge", "Ge", "Si", "Ge", "Si", "Ge", "Si", "Si", "Ge", "Si", "Si"], "positions_A": [[0.008, 0.005, 0.972], [-0.003, 1.362, 2.912], [1.939, 2.7, 2.932], [1.931, 4.067, 0.971], [0.004, -0.0, 4.837], [0.023, 1.349, 6.769], [1.919, 2.726, 6.748], [1.955, 4.09, 4.836], [-0.018, 5.514, 0.972], [0.024, 6.888, 2.909], [1.939, 8.237, 2.909], [1.937, 9.601, 0.978], [0.006, 5.492, 4.837], [-0.003, 6.904, 6.773], [1.92, 8.263, 6.774], [1.933, 9.606, 4.831], [3.873, -0.021, 0.992], [3.883, 1.355, 2.908], [5.82, 2.723, 2.909], [5.826, 4.097, 0.999], [3.877, -0.026, 4.817], [3.854, 1.341, 6.773], [5.84, 2.75, 6.773], [5.802, 4.117, 4.809], [3.896, 5.484, 0.994], [3.855, 6.866, 2.932], [5.819, 8.243, 2.913], [5.823, 9.627, 0.952], [3.872, 5.464, 4.817], [3.882, 6.883, 6.748], [5.839, 8.27, 6.771], [5.826, 9.631, 4.858]]}}, "superlattice_before_relaxing": {"cell_A": [[7.758, 0.0, 0.0], [0.0, 10.972, 0.0], [0.0, 0.0, 30.943]], "symbols": ["Si", "Si", "Si", "Si", "Si", "Si", "Si", "Si", "Si", "Si", "Si", "Si", "Si", "Ge", "Si", "Si", "Si", "Si", "Si", "Si", "Si", "Si", "Si", "Si", "Si", "Si", "Si", "Si", "Si", "Si", "Si", "Sn", "Si", "Si", "Si", "Si", "Si", "Si", "Si", "Si", "Si", "Si", "Si", "Si", "Si", "Ge", "Si", "Si", "Si", "Si", "Si", "Si", "Si", "Si", "Si", "Si", "Si", "Si", "Si", "Si", "Si", "Si", "Si", "Sn", "Si", "Si", "Si", "Ge", "Si", "Si", "Si", "Si", "Ge", "Si", "Si", "Si", "Ge", "Si", "Si", "Si", "Si", "Si", "Si", "Si", "Si", "Ge", "Ge", "Si", "Ge", "Si", "Ge", "Si", "Si", "Ge", "Si", "Si", "Si", "Si", "Si", "Ge", "Si", "Si", "Si", "Si", "Ge", "Si", "Si", "Si", "Ge", "Si", "Si", "Si", "Si", "Si", "Si", "Si", "Si", "Ge", "Ge", "Si", "Ge", "Si", "Ge", "Si", "Si", "Ge", "Si", "Si"], "positions_A": [[0.002, 10.967, 0.966], [0.019, 1.4, 2.878], [1.943, 2.764, 2.877], [1.942, 4.112, 0.969], [0.115, 0.098, 4.829], [0.019, 1.401, 6.78], [1.939, 2.769, 6.78], [1.943, 4.112, 4.825], [0.018, 5.437, 0.99], [0.02, 6.83, 2.879], [1.941, 8.23, 2.895], [1.943, 9.607, 0.969], [7.758, 5.464, 4.806], [0.02, 6.831, 6.779], [1.964, 8.251, 6.763], [1.944, 9.614, 4.825], [3.877, 0.0, 0.97], [3.86, 1.401, 2.878], [5.816, 2.737, 2.898], [5.815, 4.108, 0.97], [3.765, 0.104, 4.826], [3.86, 1.402, 6.78], [5.819, 2.743, 6.76], [5.815, 4.111, 4.825], [3.859, 5.458, 0.967], [3.861, 6.831, 2.879], [5.819, 8.126, 2.783], [5.815, 9.599, 0.97], [3.879, 5.484, 4.828], [3.859, 6.832, 6.78], [5.794, 8.149, 6.873], [5.815, 9.609, 4.824], [0.002, 10.967, 8.692], [0.019, 1.4, 10.604], [1.943, 2.764, 10.603], [1.942, 4.112, 8.695], [0.115, 0.098, 12.555], [0.019, 1.401, 14.506], [1.939, 2.769, 14.506], [1.943, 4.112, 12.551], [0.018, 5.437, 8.717], [0.02, 6.83, 10.605], [1.941, 8.23, 10.621], [1.943, 9.607, 8.695], [7.758, 5.464, 12.532], [0.02, 6.831, 14.505], [1.964, 8.251, 14.489], [1.944, 9.614, 12.551], [3.877, 0.0, 8.696], [3.86, 1.401, 10.604], [5.816, 2.737, 10.624], [5.815, 4.108, 8.696], [3.765, 0.104, 12.552], [3.86, 1.402, 14.506], [5.819, 2.743, 14.486], [5.815, 4.111, 12.551], [3.859, 5.458, 8.693], [3.861, 6.831, 10.605], [5.819, 8.126, 10.509], [5.815, 9.599, 8.696], [3.879, 5.484, 12.554], [3.859, 6.832, 14.506], [5.794, 8.149, 14.599], [5.815, 9.609, 12.55], [0.008, 0.005, 16.424], [7.756, 1.362, 18.364], [1.939, 2.7, 18.384], [1.931, 4.067, 16.423], [0.004, 10.972, 20.289], [0.023, 1.349, 22.221], [1.919, 2.726, 22.2], [1.955, 4.09, 20.288], [7.74, 5.514, 16.424], [0.024, 6.888, 18.361], [1.939, 8.237, 18.361], [1.937, 9.601, 16.431], [0.006, 5.492, 20.289], [7.755, 6.904, 22.225], [1.92, 8.263, 22.226], [1.933, 9.606, 20.284], [3.873, 10.951, 16.444], [3.883, 1.355, 18.36], [5.82, 2.723, 18.361], [5.826, 4.097, 16.451], [3.877, 10.946, 20.269], [3.854, 1.341, 22.226], [5.84, 2.75, 22.225], [5.802, 4.117, 20.261], [3.896, 5.484, 16.446], [3.855, 6.866, 18.385], [5.819, 8.243, 18.365], [5.823, 9.627, 16.405], [3.872, 5.464, 20.269], [3.882, 6.883, 22.2], [5.839, 8.27, 22.223], [5.826, 9.631, 20.31], [0.008, 0.005, 24.169], [7.756, 1.362, 26.109], [1.939, 2.7, 26.13], [1.931, 4.067, 24.168], [0.004, 10.972, 28.034], [0.023, 1.349, 29.966], [1.919, 2.726, 29.945], [1.955, 4.09, 28.033], [7.74, 5.514, 24.17], [0.024, 6.888, 26.107], [1.939, 8.237, 26.106], [1.937, 9.601, 24.176], [0.006, 5.492, 28.034], [7.755, 6.904, 29.97], [1.92, 8.263, 29.972], [1.933, 9.606, 28.029], [3.873, 10.951, 24.189], [3.883, 1.355, 26.105], [5.82, 2.723, 26.106], [5.826, 4.097, 24.197], [3.877, 10.946, 28.015], [3.854, 1.341, 29.971], [5.84, 2.75, 29.97], [5.802, 4.117, 28.006], [3.896, 5.484, 24.191], [3.855, 6.866, 26.13], [5.819, 8.243, 26.11], [5.823, 9.627, 24.15], [3.872, 5.464, 28.014], [3.882, 6.883, 29.946], [5.839, 8.27, 29.968], [5.826, 9.631, 28.056]]}, "superlattice_after_relaxing": {"cell_A": [[7.758, 0.0, 0.0], [0.0, 10.972, 0.0], [0.0, 0.0, 30.943]], "symbols": ["Si", "Si", "Si", "Si", "Si", "Si", "Si", "Si", "Si", "Si", "Si", "Si", "Si", "Ge", "Si", "Si", "Si", "Si", "Si", "Si", "Si", "Si", "Si", "Si", "Si", "Si", "Si", "Si", "Si", "Si", "Si", "Sn", "Si", "Si", "Si", "Si", "Si", "Si", "Si", "Si", "Si", "Si", "Si", "Si", "Si", "Ge", "Si", "Si", "Si", "Si", "Si", "Si", "Si", "Si", "Si", "Si", "Si", "Si", "Si", "Si", "Si", "Si", "Si", "Sn", "Si", "Si", "Si", "Ge", "Si", "Si", "Si", "Si", "Ge", "Si", "Si", "Si", "Ge", "Si", "Si", "Si", "Si", "Si", "Si", "Si", "Si", "Ge", "Ge", "Si", "Ge", "Si", "Ge", "Si", "Si", "Ge", "Si", "Si", "Si", "Si", "Si", "Ge", "Si", "Si", "Si", "Si", "Ge", "Si", "Si", "Si", "Ge", "Si", "Si", "Si", "Si", "Si", "Si", "Si", "Si", "Ge", "Ge", "Si", "Ge", "Si", "Ge", "Si", "Si", "Ge", "Si", "Si"], "positions_A": [[0.005, 10.971, 0.978], [0.024, 1.414, 2.877], [1.939, 2.787, 2.856], [1.93, 4.123, 0.929], [0.116, 0.105, 4.822], [0.019, 1.404, 6.775], [1.939, 2.772, 6.769], [1.944, 4.118, 4.816], [0.013, 5.491, 0.955], [0.024, 6.831, 2.879], [1.938, 8.229, 2.904], [1.933, 9.596, 0.981], [7.757, 5.463, 4.8], [0.019, 6.84, 6.766], [1.965, 8.259, 6.758], [1.946, 9.623, 4.824], [3.875, -0.034, 1.008], [3.856, 1.416, 2.873], [5.82, 2.746, 2.903], [5.827, 4.142, 0.999], [3.763, 0.118, 4.821], [3.861, 1.406, 6.778], [5.819, 2.746, 6.761], [5.814, 4.113, 4.831], [3.865, 5.458, 0.977], [3.856, 6.831, 2.881], [5.821, 8.118, 2.747], [5.826, 9.599, 0.934], [3.88, 5.489, 4.83], [3.86, 6.841, 6.774], [5.793, 8.162, 6.853], [5.813, 9.616, 4.788], [0.003, 10.973, 8.687], [0.02, 1.408, 10.597], [1.943, 2.774, 10.593], [1.942, 4.119, 8.682], [0.116, 0.099, 12.543], [0.02, 1.397, 14.493], [1.938, 2.757, 14.475], [1.943, 4.123, 12.541], [0.017, 5.445, 8.702], [0.019, 6.834, 10.591], [1.941, 8.232, 10.613], [1.943, 9.613, 8.691], [7.756, 5.471, 12.517], [0.018, 6.854, 14.475], [1.965, 8.264, 14.48], [1.945, 9.619, 12.54], [3.877, 0.006, 8.691], [3.86, 1.41, 10.595], [5.816, 2.745, 10.618], [5.815, 4.115, 8.691], [3.764, 0.107, 12.536], [3.859, 1.402, 14.487], [5.82, 2.737, 14.47], [5.816, 4.117, 12.545], [3.86, 5.464, 8.683], [3.861, 6.835, 10.593], [5.819, 8.131, 10.505], [5.815, 9.606, 8.688], [3.881, 5.492, 12.542], [3.861, 6.854, 14.477], [5.793, 8.165, 14.619], [5.815, 9.613, 12.552], [0.005, 0.001, 16.413], [7.751, 1.347, 18.364], [1.944, 2.674, 18.407], [1.945, 4.051, 16.465], [0.003, 10.965, 20.295], [0.025, 1.344, 22.226], [1.918, 2.723, 22.21], [1.955, 4.083, 20.296], [7.745, 5.457, 16.462], [0.02, 6.888, 18.361], [1.942, 8.239, 18.35], [1.947, 9.612, 16.419], [0.008, 5.492, 20.293], [7.756, 6.897, 22.237], [1.919, 8.257, 22.231], [1.931, 9.595, 20.285], [3.874, 10.986, 16.408], [3.886, 1.339, 18.365], [5.814, 2.712, 18.355], [5.812, 4.062, 16.422], [3.877, 10.932, 20.275], [3.852, 1.336, 22.227], [5.841, 2.747, 22.223], [5.803, 4.114, 20.254], [3.891, 5.483, 16.433], [3.859, 6.865, 18.38], [5.816, 8.252, 18.398], [5.811, 9.628, 16.442], [3.871, 5.46, 20.266], [3.882, 6.875, 22.205], [5.84, 8.261, 22.241], [5.828, 9.625, 20.341], [0.008, 0.0, 24.174], [7.756, 1.353, 26.117], [1.939, 2.69, 26.141], [1.931, 4.059, 24.182], [0.005, 10.97, 28.047], [0.023, 1.35, 29.98], [1.919, 2.738, 29.977], [1.957, 4.078, 28.044], [7.74, 5.508, 24.184], [0.025, 6.884, 26.122], [1.939, 8.236, 26.114], [1.936, 9.595, 24.18], [0.008, 5.484, 28.049], [7.756, 6.884, 29.999], [1.92, 8.25, 29.981], [1.933, 9.599, 28.041], [3.873, 10.946, 24.194], [3.882, 1.346, 26.114], [5.82, 2.714, 26.112], [5.826, 4.089, 24.202], [3.876, 10.943, 28.028], [3.854, 1.339, 29.99], [5.84, 2.755, 29.985], [5.801, 4.11, 28.012], [3.897, 5.479, 24.202], [3.854, 6.863, 26.143], [5.819, 8.241, 26.114], [5.823, 9.622, 24.158], [3.87, 5.458, 28.027], [3.882, 6.861, 29.977], [5.84, 8.257, 29.953], [5.826, 9.627, 28.055]]}, "run_times": ["r²SCAN+rVV10 relaxation of a strained layer in VASP, 2 runs (32 atoms): 1,036 to 1,126 s each on 16 vCPUs (AMD EPYC).", "r²SCAN and HSE06 levels of a strained layer in VASP, 2 runs (32 atoms): 435 to 722 s each on 16 vCPUs (AMD EPYC).", "r²SCAN levels of a strained layer, without and with spin–orbit coupling, in VASP, 2 runs (32 atoms): 300 to 534 s each on 16 vCPUs (AMD EPYC, Intel Xeon).", "r²SCAN relaxation of the superlattice in VASP (128 atoms): 1,217 s on 60 vCPUs (Intel Xeon)."]}